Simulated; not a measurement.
{"formula": "ScZrPtZn", "space_group": "Pmmm", "property": "Bader charges", "method": {"name": "r²SCAN, with Bader's analysis of the density", "program": "our DFT code", "known_error": "In our tests on over 100 crystals, our DFT code's and VASP's mean charges of an element differed by 0.01 e in the median, and by about 0.3 e at most, in perchlorates, where our DFT code's match a calculation with all the electrons."}, "notes": ["A Bader charge is not an oxidation state: in a salt it's usually smaller, and in an alloy it also counts how the atoms share the space.", "Our own script averages the atoms' charges, and gives any maximum of the density on a bond between two like atoms of a non-metal or metalloid to those atoms.", "Electrons between the atoms, as in an electride, count as an atom's unless the density has a maximum there.", "The values leave out spin–orbit coupling."], "structure": {"cell": {"a": 3.396, "b": 4.61, "c": 4.663}, "sites": [["Sc", "1a", 0, 0, 0], ["Zr", "1g", 0, 0.5, 0.5], ["Pt", "1d", 0.5, 0, 0.5], ["Zn", "1f", 0.5, 0.5, 0]], "relaxed_in": "r²SCAN", "starting_structure": "a calculated one from the Alexandria database"}, "values": {"mean_charges_e": {"Sc": 1.57, "Zr": 1.52, "Pt": -2.15, "Zn": -0.93}, "mean_basin_volumes_Å3": {"Sc": 11.0, "Zr": 14.7, "Pt": 27.5, "Zn": 19.8}}, "ground_state": {"method": "r²SCAN", "program": "our DFT code", "energy_above_hull_meV_per_atom": 71, "magnetic_order": "none"}, "run_times": {"this_property": ["Our DFT code, r²SCAN single point with Bader charges (4 atoms, 2,800 k-points): 32 s on 4 vCPUs (AMD EPYC)."]}}